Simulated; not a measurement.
{"material": "amorphous P₂Zr₂O₉ on 4H-SiC", "family": "amorphous insulators on GaN and silicon carbide", "design": {"channel": "4H-SiC", "host": "P", "guest": "Zr", "share": 0.5, "nitrogen": 0}, "what": "one periodic stack of amorphous P₂Zr₂O₉ and 4H-SiC(0001), with two interfaces", "formula": "Zr16C120H24O84P16Si120", "method": "Quenched from the melt with the learned potential PET-MAD, and partly relaxed in r²SCAN with the channel's inner planes held. The barriers use this stack's line-up, HSE06 edges for the channel, and dielectric-dependent PBE0 edges for the vibrating glass. The channel is two mirrored halves, whose backs are capped with hydrogen and face each other across a gap.", "check_against_measurements": {"summary": "Barriers for holes were compared with 18 photoemission values from three groups, mostly of simple oxides on GaN. A change of insulator within one group's values was 0.63 eV off, against 1.03 eV for predicting no change, but among the metal oxides alone it was hardly better than predicting no change. Barriers for electrons failed the same check (1.6 eV off, no better than no change), and oxynitrides, the interface's own dipole and the other properties are unchecked.", "properties": {"barrier for holes": {"bar": "missed, with an error in a change of 0.63 eV, where 0.5 was allowed and predicting no change gives 1.03", "least_change_taken_as_resolved": "0.65 eV"}}, "failed": {"barrier for electrons": "an error in a change of 1.63 eV, against a bar of 0.50 and 1.60 for predicting no change"}}, "known_limit": "Against 12 measured cases on GaN and SiC, ten of this method's conduction edges were within about 0.8 eV, as often high as low. MgO's was about 3 eV too low, and that of an oxide of Al and Ti 1.5 eV too high. So a change in the barrier for electrons between insulators was no better than predicting none.", "caveats": ["By our own rule, a cell is partly crystallised if its cations' strongest Bragg peak is over half a perfect crystal's. Glassy ones have 0.15 to 0.4 of it, and some lie between.", "The hybrid's gaps of these glasses can miss those of real films by about 2 eV either way. Silica's is 9.9 eV against a measured 8.9 (Afanas'ev and Stesmans, 2000), and MgO's barriers on GaN are 2.3 eV for holes and 0.1 for electrons, against a measured 1.2 and 2.8 (Supardan and colleagues, 2019)."], "quench_ps": 13.8, "partly_crystallised": false, "strongest_bragg_peak_of_the_cations": 0.297, "barriers_ev": {"electrons": 1.474, "holes": 3.001}, "r2scan_gap_at_one_k_point_ev": 3.055, "largest_force_left_ev_angstrom": 1.101, "structure_from_learned_potential": {"lattice_angstrom": [[9.228, 5.328, 0.0], [-9.228, 5.328, 0.0], [0.0, 0.0, 46.153]], "sites_fractional": [["Si", 0.9978, 0.4964, 0.5929], ["Si", 0.1685, 0.8382, 0.5949], ["Si", 0.9932, 0.9974, 0.5965], ["Si", 0.1617, 0.3324, 0.5935], ["Si", 0.3317, 0.6696, 0.5954], ["Si", 0.334, 0.1655, 0.5946], ["Si", 0.5006, 0.5023, 0.5917], ["Si", 0.6639, 0.8335, 0.5943], ["Si", 0.4983, 0.005, 0.5946], ["Si", 0.6648, 0.3433, 0.5955], ["Si", 0.833, 0.6706, 0.5908], ["Si", 0.8331, 0.1687, 0.5927], ["C", 0.1641, 0.6666, 0.5813], ["C", 0.3324, 0.0008, 0.5791], ["C", 0.1636, 0.1655, 0.582], ["C", 0.3311, 0.501, 0.5814], ["C", 0.4976, 0.835, 0.581], ["C", 0.499, 0.3349, 0.5798], ["C", 0.6654, 0.6688, 0.5784], ["C", 0.8306, 0.0012, 0.5803], ["C", 0.6676, 0.1747, 0.5818], ["C", 0.8332, 0.5016, 0.5802], ["C", 0.0004, 0.8363, 0.5805], ["C", 0.999, 0.3332, 0.5784], ["Si", 0.1666, 0.6671, 0.5398], ["Si", 0.333, 0.9999, 0.5393], ["Si", 0.1656, 0.1658, 0.5402], ["Si", 0.3328, 0.5003, 0.5395], ["Si", 0.4991, 0.8335, 0.5399], ["Si", 0.5001, 0.3329, 0.5392], ["Si", 0.6664, 0.6674, 0.5384], ["Si", 0.833, 0.0001, 0.5396], ["Si", 0.6665, 0.1685, 0.5399], ["Si", 0.833, 0.4995, 0.5391], ["Si", 0.0007, 0.8347, 0.5395], ["Si", 0.9999, 0.333, 0.5384], ["C", 0.1667, 0.5, 0.5257], ["C", 0.3333, 0.8333, 0.5257], ["C", 0.1667, 1.0, 0.5257], ["C", 0.3333, 0.3333, 0.5257], ["C", 0.5, 0.6667, 0.5257], ["C", 0.5, 0.1667, 0.5257], ["C", 0.6667, 0.5, 0.5257], ["C", 0.8333, 0.8333, 0.5257], ["C", 0.6667, 1.0, 0.5257], ["C", 0.8333, 0.3333, 0.5257], ["C", 0.0, 0.6667, 0.5257], ["C", 0.0, 0.1667, 0.5257], ["Si", 0.1667, 0.5, 0.4847], ["Si", 0.3333, 0.8333, 0.4847], ["Si", 0.1667, 1.0, 0.4847], ["Si", 0.3333, 0.3333, 0.4847], ["Si", 0.5, 0.6667, 0.4847], ["Si", 0.5, 0.1667, 0.4847], ["Si", 0.6667, 0.5, 0.4847], ["Si", 0.8333, 0.8333, 0.4847], ["Si", 0.6667, 1.0, 0.4847], ["Si", 0.8333, 0.3333, 0.4847], ["Si", 0.0, 0.6667, 0.4847], ["Si", 0.0, 0.1667, 0.4847], ["C", 0.1667, 0.6667, 0.471], ["C", 0.3333, 0.0, 0.471], ["C", 0.1667, 0.1667, 0.471], ["C", 0.3333, 0.5, 0.471], ["C", 0.5, 0.8333, 0.471], ["C", 0.5, 0.3333, 0.471], ["C", 0.6667, 0.6667, 0.471], ["C", 0.8333, 0.0, 0.471], ["C", 0.6667, 0.1667, 0.471], ["C", 0.8333, 0.5, 0.471], ["C", 0.0, 0.8333, 0.471], ["C", 0.0, 0.3333, 0.471], ["Si", 0.1667, 0.6667, 0.4301], ["Si", 0.3333, 0.0, 0.4301], ["Si", 0.1667, 0.1667, 0.4301], ["Si", 0.3333, 0.5, 0.4301], ["Si", 0.5, 0.8333, 0.4301], ["Si", 0.5, 0.3333, 0.4301], ["Si", 0.6667, 0.6667, 0.4301], ["Si", 0.8333, 0.0, 0.4301], ["Si", 0.6667, 0.1667, 0.4301], ["Si", 0.8333, 0.5, 0.4301], ["Si", 0.0, 0.8333, 0.4301], ["Si", 0.0, 0.3333, 0.4301], ["C", 1.0, 0.5, 0.4166], ["C", 0.1667, 0.8333, 0.4166], ["C", 0.0, 0.0, 0.4166], ["C", 0.1667, 0.3333, 0.4166], ["C", 0.3333, 0.6667, 0.4166], ["C", 0.3333, 0.1667, 0.4166], ["C", 0.5, 0.5, 0.4166], ["C", 0.6667, 0.8333, 0.4166], ["C", 0.5, 1.0, 0.4166], ["C", 0.6667, 0.3333, 0.4166], ["C", 0.8333, 0.6667, 0.4166], ["C", 0.8333, 0.1667, 0.4166], ["Si", 1.0, 0.5, 0.3756], ["Si", 0.1667, 0.8333, 0.3756], ["Si", 0.0, 0.0, 0.3756], ["Si", 0.1667, 0.3333, 0.3756], ["Si", 0.3333, 0.6667, 0.3756], ["Si", 0.3333, 0.1667, 0.3756], ["Si", 0.5, 0.5, 0.3756], ["Si", 0.6667, 0.8333, 0.3756], ["Si", 0.5, 1.0, 0.3756], ["Si", 0.6667, 0.3333, 0.3756], ["Si", 0.8333, 0.6667, 0.3756], ["Si", 0.8333, 0.1667, 0.3756], ["C", 0.1667, 0.6667, 0.3619], ["C", 0.3333, 0.0, 0.3619], ["C", 0.1667, 0.1667, 0.3619], ["C", 0.3333, 0.5, 0.3619], ["C", 0.5, 0.8333, 0.3619], ["C", 0.5, 0.3333, 0.3619], ["C", 0.6667, 0.6667, 0.3619], ["C", 0.8333, 0.0, 0.3619], ["C", 0.6667, 0.1667, 0.3619], ["C", 0.8333, 0.5, 0.3619], ["C", 0.0, 0.8333, 0.3619], ["C", 0.0, 0.3333, 0.3619], ["H", 0.1667, 0.6667, 0.3387], ["H", 0.3333, 0.0, 0.3387], ["H", 0.1667, 0.1667, 0.3387], ["H", 0.3333, 0.5, 0.3387], ["H", 0.5, 0.8333, 0.3387], ["H", 0.5, 0.3333, 0.3387], ["H", 0.6667, 0.6667, 0.3387], ["H", 0.8333, 0.0, 0.3387], ["H", 0.6667, 0.1667, 0.3387], ["H", 0.8333, 0.5, 0.3387], ["H", 0.0, 0.8333, 0.3387], ["H", 0.0, 0.3333, 0.3387], ["Si", 0.9989, 0.5015, 0.9995], ["Si", 0.1646, 0.8371, 0.9976], ["Si", 0.0061, 0.0065, 0.0015], ["Si", 0.1675, 0.3347, 0.0021], ["Si", 0.3331, 0.6718, 0.0013], ["Si", 0.3343, 0.1702, 0.0019], ["Si", 0.4993, 0.5026, 0.9991], ["Si", 0.6627, 0.8317, 0.9984], ["Si", 0.5025, 0.0044, 0.9998], ["Si", 0.6702, 0.3356, 0.9988], ["Si", 0.836, 0.6686, 0.9991], ["Si", 0.8306, 0.1677, 0.9984], ["C", 0.1646, 0.6705, 0.0133], ["C", 0.3323, 0.0014, 0.0132], ["C", 0.1688, 0.1701, 0.0161], ["C", 0.3331, 0.502, 0.0143], ["C", 0.5017, 0.8374, 0.0144], ["C", 0.5025, 0.3366, 0.0131], ["C", 0.6674, 0.6676, 0.013], ["C", 0.8336, 0.0005, 0.0122], ["C", 0.6681, 0.1703, 0.0143], ["C", 0.8333, 0.502, 0.014], ["C", 0.0003, 0.8368, 0.0136], ["C", 0.9997, 0.3339, 0.0133], ["Si", 0.1659, 0.6677, 0.054], ["Si", 0.3329, 0.9996, 0.0541], ["Si", 0.1669, 0.167, 0.0557], ["Si", 0.3336, 0.5004, 0.0547], ["Si", 0.5008, 0.8344, 0.0544], ["Si", 0.5011, 0.3343, 0.0541], ["Si", 0.6669, 0.6668, 0.0538], ["Si", 0.8327, 0.9997, 0.0537], ["Si", 0.6672, 0.1676, 0.0543], ["Si", 0.8331, 0.5001, 0.0542], ["Si", 1.0, 0.8335, 0.0542], ["Si", 0.9994, 0.3333, 0.0542], ["C", 0.1667, 0.5, 0.0681], ["C", 0.3333, 0.8333, 0.0681], ["C", 0.1667, 1.0, 0.0681], ["C", 0.3333, 0.3333, 0.0681], ["C", 0.5, 0.6667, 0.0681], ["C", 0.5, 0.1667, 0.0681], ["C", 0.6667, 0.5, 0.0681], ["C", 0.8333, 0.8333, 0.0681], ["C", 0.6667, 1.0, 0.0681], ["C", 0.8333, 0.3333, 0.0681], ["C", 0.0, 0.6667, 0.0681], ["C", 0.0, 0.1667, 0.0681], ["Si", 0.1667, 0.5, 0.1091], ["Si", 0.3333, 0.8333, 0.1091], ["Si", 0.1667, 1.0, 0.1091], ["Si", 0.3333, 0.3333, 0.1091], ["Si", 0.5, 0.6667, 0.1091], ["Si", 0.5, 0.1667, 0.1091], ["Si", 0.6667, 0.5, 0.1091], ["Si", 0.8333, 0.8333, 0.1091], ["Si", 0.6667, 1.0, 0.1091], ["Si", 0.8333, 0.3333, 0.1091], ["Si", 0.0, 0.6667, 0.1091], ["Si", 0.0, 0.1667, 0.1091], ["C", 0.1667, 0.6667, 0.1228], ["C", 0.3333, 0.0, 0.1228], ["C", 0.1667, 0.1667, 0.1228], ["C", 0.3333, 0.5, 0.1228], ["C", 0.5, 0.8333, 0.1228], ["C", 0.5, 0.3333, 0.1228], ["C", 0.6667, 0.6667, 0.1228], ["C", 0.8333, 0.0, 0.1228], ["C", 0.6667, 0.1667, 0.1228], ["C", 0.8333, 0.5, 0.1228], ["C", 0.0, 0.8333, 0.1228], ["C", 0.0, 0.3333, 0.1228], ["Si", 0.1667, 0.6667, 0.1637], ["Si", 0.3333, 0.0, 0.1637], ["Si", 0.1667, 0.1667, 0.1637], ["Si", 0.3333, 0.5, 0.1637], ["Si", 0.5, 0.8333, 0.1637], ["Si", 0.5, 0.3333, 0.1637], ["Si", 0.6667, 0.6667, 0.1637], ["Si", 0.8333, 0.0, 0.1637], ["Si", 0.6667, 0.1667, 0.1637], ["Si", 0.8333, 0.5, 0.1637], ["Si", 0.0, 0.8333, 0.1637], ["Si", 0.0, 0.3333, 0.1637], ["C", 1.0, 0.5, 0.1772], ["C", 0.1667, 0.8333, 0.1772], ["C", 0.0, 0.0, 0.1772], ["C", 0.1667, 0.3333, 0.1772], ["C", 0.3333, 0.6667, 0.1772], ["C", 0.3333, 0.1667, 0.1772], ["C", 0.5, 0.5, 0.1772], ["C", 0.6667, 0.8333, 0.1772], ["C", 0.5, 1.0, 0.1772], ["C", 0.6667, 0.3333, 0.1772], ["C", 0.8333, 0.6667, 0.1772], ["C", 0.8333, 0.1667, 0.1772], ["Si", 1.0, 0.5, 0.2182], ["Si", 0.1667, 0.8333, 0.2182], ["Si", 0.0, 0.0, 0.2182], ["Si", 0.1667, 0.3333, 0.2182], ["Si", 0.3333, 0.6667, 0.2182], ["Si", 0.3333, 0.1667, 0.2182], ["Si", 0.5, 0.5, 0.2182], ["Si", 0.6667, 0.8333, 0.2182], ["Si", 0.5, 1.0, 0.2182], ["Si", 0.6667, 0.3333, 0.2182], ["Si", 0.8333, 0.6667, 0.2182], ["Si", 0.8333, 0.1667, 0.2182], ["C", 0.1667, 0.6667, 0.2319], ["C", 0.3333, 0.0, 0.2319], ["C", 0.1667, 0.1667, 0.2319], ["C", 0.3333, 0.5, 0.2319], ["C", 0.5, 0.8333, 0.2319], ["C", 0.5, 0.3333, 0.2319], ["C", 0.6667, 0.6667, 0.2319], ["C", 0.8333, 0.0, 0.2319], ["C", 0.6667, 0.1667, 0.2319], ["C", 0.8333, 0.5, 0.2319], ["C", 0.0, 0.8333, 0.2319], ["C", 0.0, 0.3333, 0.2319], ["H", 0.1667, 0.6667, 0.2551], ["H", 0.3333, 0.0, 0.2551], ["H", 0.1667, 0.1667, 0.2551], ["H", 0.3333, 0.5, 0.2551], ["H", 0.5, 0.8333, 0.2551], ["H", 0.5, 0.3333, 0.2551], ["H", 0.6667, 0.6667, 0.2551], ["H", 0.8333, 0.0, 0.2551], ["H", 0.6667, 0.1667, 0.2551], ["H", 0.8333, 0.5, 0.2551], ["H", 0.0, 0.8333, 0.2551], ["H", 0.0, 0.3333, 0.2551], ["Zr", 0.4728, 0.6551, 0.9399], ["O", 0.2226, 0.6522, 0.7343], ["O", 0.3175, 0.1834, 0.9664], ["O", 0.3236, 0.6586, 0.6306], ["P", 0.1711, 0.6126, 0.8979], ["Zr", 0.1388, 0.4881, 0.7077], ["O", 0.0662, 0.6411, 0.9158], ["O", 0.5639, 0.669, 0.8988], ["O", 0.8217, 0.093, 0.7457], ["O", 0.1313, 0.3335, 0.6293], ["O", 0.8679, 0.5989, 0.7988], ["O", 0.126, 0.384, 0.8299], ["O", 0.7889, 0.4631, 0.6905], ["O", 0.3442, 0.5857, 0.6821], ["P", 0.8378, 0.9982, 0.898], ["O", 0.3545, 0.9084, 0.8341], ["O", 0.5146, 0.9151, 0.7283], ["O", 0.4013, 0.1041, 0.7385], ["O", 0.7298, 0.274, 0.8487], ["Zr", 0.3389, 0.9756, 0.8784], ["O", 0.059, 0.8343, 0.82], ["O", 0.8412, 0.6639, 0.9096], ["O", 0.5109, 0.1219, 0.6883], ["O", 0.5693, 0.478, 0.873], ["O", 0.1915, 0.8814, 0.706], ["O", 0.4606, 0.1808, 0.8564], ["O", 0.76, 0.5068, 0.7449], ["P", 0.6678, 0.5344, 0.6418], ["O", 0.2753, 0.0423, 0.8002], ["P", 0.3947, 0.9927, 0.806], ["Zr", 0.6582, 0.1333, 0.9339], ["O", 0.1553, 0.926, 0.8967], ["O", 0.141, 0.6144, 0.6715], ["O", 0.4878, 0.5079, 0.9642], ["O", 0.373, 0.5367, 0.8605], ["O", 0.78, 0.3228, 0.9121], ["P", 0.1305, 0.3846, 0.7951], ["O", 0.7037, 0.9937, 0.9112], ["O", 0.4671, 0.3217, 0.7108], ["O", 0.6671, 0.8234, 0.6287], ["O", 0.9671, 0.9767, 0.631], ["O", 0.8509, 0.6691, 0.9641], ["O", 0.9775, 0.3343, 0.7846], ["P", 0.9909, 0.3265, 0.6422], ["P", 0.9706, 0.6601, 0.8238], ["O", 0.279, 0.5943, 0.916], ["O", 0.5, 0.0213, 0.6288], ["P", 0.6228, 0.759, 0.8063], ["O", 0.5104, 0.0187, 0.9655], ["O", 0.2196, 0.3755, 0.7258], ["O", 0.8847, 0.1407, 0.8265], ["O", 0.9352, 0.1564, 0.8873], ["O", 0.6396, 0.8106, 0.9638], ["O", 0.0853, 0.6166, 0.8248], ["Zr", 0.6929, 0.0573, 0.7129], ["O", 0.6672, 0.2582, 0.7273], ["Zr", 0.3378, 0.0025, 0.6559], ["Zr", 0.28, 0.6184, 0.8354], ["Zr", 0.8107, 0.8509, 0.661], ["O", 0.1801, 0.85, 0.6295], ["O", 0.5434, 0.1359, 0.8093], ["O", 0.4846, 0.7463, 0.8194], ["O", 0.9881, 0.3177, 0.6743], ["O", 0.2151, 0.0816, 0.6776], ["O", 0.0486, 0.038, 0.966], ["O", 0.4592, 0.3563, 0.7705], ["O", 0.9833, 0.4582, 0.6284], ["O", 0.4758, 0.04, 0.9079], ["O", 0.6704, 0.3929, 0.6321], ["Zr", 0.0199, 0.8414, 0.9289], ["P", 0.1122, 0.9201, 0.7904], ["O", 0.9363, 0.4239, 0.7284], ["Zr", 0.85, 0.4972, 0.9352], ["P", 0.8025, 0.4337, 0.721], ["Zr", 0.2955, 0.2651, 0.7427], ["O", 0.2537, 0.5397, 0.7914], ["O", 0.3383, 0.6752, 0.967], ["P", 0.5044, 0.2036, 0.715], ["O", 0.0185, 0.9851, 0.7858], ["O", 0.816, 0.1615, 0.964], ["P", 0.1207, 0.9771, 0.7013], ["O", 0.8567, 0.1894, 0.6289], ["O", 0.5917, 0.6558, 0.7802], ["O", 0.3837, 0.8393, 0.6708], ["O", 0.8116, 0.6594, 0.6266], ["O", 0.1506, 0.848, 0.9631], ["O", 0.7198, 0.9124, 0.7957], ["O", 0.4004, 0.9077, 0.7812], ["Zr", 0.7429, 0.6791, 0.8718], ["O", 0.6942, 0.7064, 0.8285], ["O", 0.6793, 0.339, 0.9635], ["Zr", 0.3101, 0.8559, 0.7386], ["Zr", 0.6503, 0.503, 0.7816], ["O", 0.1696, 0.3102, 0.9664], ["P", 0.5888, 0.2537, 0.836], ["Zr", 0.9289, 0.2815, 0.8554], ["O", 0.2641, 0.7423, 0.8765], ["Zr", 0.905, 0.1006, 0.7841], ["O", 0.9102, 0.9505, 0.9204], ["O", 0.1272, 0.8352, 0.7666], ["O", 0.1891, 0.1832, 0.9208], ["O", 0.6789, 0.6084, 0.67], ["O", 0.5246, 0.5111, 0.6273], ["O", 0.129, 0.0624, 0.729], ["P", 0.1834, 0.1838, 0.952], ["O", 0.7999, 0.8946, 0.8723], ["O", 0.9642, 0.8805, 0.6918], ["O", 0.6116, 0.3875, 0.8206], ["O", 0.8986, 0.6409, 0.8531], ["P", 0.3021, 0.6787, 0.6641], ["O", 0.086, 0.4833, 0.8773], ["O", 0.1587, 0.264, 0.7834], ["P", 0.4428, 0.4976, 0.8867], ["O", 0.9856, 0.4929, 0.965], ["O", 0.7516, 0.9633, 0.6842], ["O", 0.3487, 0.1636, 0.6288]]}, "structure_after_r2scan": {"lattice_angstrom": [[9.228, 5.328, 0.0], [-9.228, 5.328, 0.0], [0.0, 0.0, 46.153]], "sites_fractional": [["Si", 0.9964, 0.4935, 0.5925], ["Si", 0.1676, 0.8347, 0.5943], ["Si", 0.9927, 0.9945, 0.5959], ["Si", 0.1612, 0.3301, 0.5929], ["Si", 0.3304, 0.6667, 0.595], ["Si", 0.3329, 0.1638, 0.5943], ["Si", 0.5001, 0.4997, 0.5915], ["Si", 0.6628, 0.8303, 0.5937], ["Si", 0.4993, 0.0018, 0.5937], ["Si", 0.6641, 0.3392, 0.5945], ["Si", 0.8319, 0.6673, 0.5905], ["Si", 0.8319, 0.1652, 0.5919], ["C", 0.1632, 0.6637, 0.5811], ["C", 0.3323, 0.9991, 0.5791], ["C", 0.1631, 0.1634, 0.5819], ["C", 0.3309, 0.499, 0.5814], ["C", 0.4967, 0.8319, 0.5807], ["C", 0.4977, 0.3321, 0.5797], ["C", 0.6647, 0.6661, 0.5782], ["C", 0.8298, 0.9981, 0.5801], ["C", 0.6671, 0.1717, 0.5812], ["C", 0.8327, 0.4992, 0.5799], ["C", 0.9996, 0.8334, 0.5804], ["C", 0.9982, 0.3308, 0.5781], ["Si", 0.1663, 0.6665, 0.5397], ["Si", 0.333, 0.9997, 0.5392], ["Si", 0.1655, 0.1654, 0.54], ["Si", 0.3329, 0.4999, 0.5395], ["Si", 0.4989, 0.8328, 0.5397], ["Si", 0.4998, 0.3324, 0.5391], ["Si", 0.6662, 0.667, 0.5384], ["Si", 0.8329, 0.9995, 0.5394], ["Si", 0.6665, 0.1682, 0.5395], ["Si", 0.8331, 0.4993, 0.5389], ["Si", 0.0005, 0.8341, 0.5394], ["Si", 0.9998, 0.3327, 0.5383], ["C", 0.1667, 0.5, 0.5257], ["C", 0.3333, 0.8333, 0.5257], ["C", 0.1667, 1.0, 0.5257], ["C", 0.3333, 0.3333, 0.5257], ["C", 0.5, 0.6667, 0.5257], ["C", 0.5, 0.1667, 0.5257], ["C", 0.6667, 0.5, 0.5257], ["C", 0.8333, 0.8333, 0.5257], ["C", 0.6667, 1.0, 0.5257], ["C", 0.8333, 0.3333, 0.5257], ["C", 0.0, 0.6667, 0.5257], ["C", 0.0, 0.1667, 0.5257], ["Si", 0.1667, 0.5, 0.4847], ["Si", 0.3333, 0.8333, 0.4847], ["Si", 0.1667, 1.0, 0.4847], ["Si", 0.3333, 0.3333, 0.4847], ["Si", 0.5, 0.6667, 0.4847], ["Si", 0.5, 0.1667, 0.4847], ["Si", 0.6667, 0.5, 0.4847], ["Si", 0.8333, 0.8333, 0.4847], ["Si", 0.6667, 1.0, 0.4847], ["Si", 0.8333, 0.3333, 0.4847], ["Si", 0.0, 0.6667, 0.4847], ["Si", 0.0, 0.1667, 0.4847], ["C", 0.1667, 0.6667, 0.471], ["C", 0.3333, 0.0, 0.471], ["C", 0.1667, 0.1667, 0.471], ["C", 0.3333, 0.5, 0.471], ["C", 0.5, 0.8333, 0.471], ["C", 0.5, 0.3333, 0.471], ["C", 0.6667, 0.6667, 0.471], ["C", 0.8333, 0.0, 0.471], ["C", 0.6667, 0.1667, 0.471], ["C", 0.8333, 0.5, 0.471], ["C", 0.0, 0.8333, 0.471], ["C", 0.0, 0.3333, 0.471], ["Si", 0.1667, 0.6667, 0.4301], ["Si", 0.3333, 0.0, 0.4301], ["Si", 0.1667, 0.1667, 0.4301], ["Si", 0.3333, 0.5, 0.4301], ["Si", 0.5, 0.8333, 0.4301], ["Si", 0.5, 0.3333, 0.4301], ["Si", 0.6667, 0.6667, 0.4301], ["Si", 0.8333, 0.0, 0.4301], ["Si", 0.6667, 0.1667, 0.4301], ["Si", 0.8333, 0.5, 0.4301], ["Si", 0.0, 0.8333, 0.4301], ["Si", 0.0, 0.3333, 0.4301], ["C", 1.0, 0.5, 0.4166], ["C", 0.1667, 0.8333, 0.4166], ["C", 0.0, 0.0, 0.4166], ["C", 0.1667, 0.3333, 0.4166], ["C", 0.3333, 0.6667, 0.4166], ["C", 0.3333, 0.1667, 0.4166], ["C", 0.5, 0.5, 0.4166], ["C", 0.6667, 0.8333, 0.4166], ["C", 0.5, 1.0, 0.4166], ["C", 0.6667, 0.3333, 0.4166], ["C", 0.8333, 0.6667, 0.4166], ["C", 0.8333, 0.1667, 0.4166], ["Si", 1.0, 0.5, 0.3756], ["Si", 0.1667, 0.8333, 0.3756], ["Si", 0.0, 0.0, 0.3756], ["Si", 0.1667, 0.3333, 0.3756], ["Si", 0.3333, 0.6667, 0.3756], ["Si", 0.3333, 0.1667, 0.3756], ["Si", 0.5, 0.5, 0.3756], ["Si", 0.6667, 0.8333, 0.3756], ["Si", 0.5, 1.0, 0.3756], ["Si", 0.6667, 0.3333, 0.3756], ["Si", 0.8333, 0.6667, 0.3756], ["Si", 0.8333, 0.1667, 0.3756], ["C", 0.1667, 0.6667, 0.3619], ["C", 0.3333, 0.0, 0.3619], ["C", 0.1667, 0.1667, 0.3619], ["C", 0.3333, 0.5, 0.3619], ["C", 0.5, 0.8333, 0.3619], ["C", 0.5, 0.3333, 0.3619], ["C", 0.6667, 0.6667, 0.3619], ["C", 0.8333, 0.0, 0.3619], ["C", 0.6667, 0.1667, 0.3619], ["C", 0.8333, 0.5, 0.3619], ["C", 0.0, 0.8333, 0.3619], ["C", 0.0, 0.3333, 0.3619], ["H", 0.1667, 0.6667, 0.3387], ["H", 0.3333, 0.0, 0.3387], ["H", 0.1667, 0.1667, 0.3387], ["H", 0.3333, 0.5, 0.3387], ["H", 0.5, 0.8333, 0.3387], ["H", 0.5, 0.3333, 0.3387], ["H", 0.6667, 0.6667, 0.3387], ["H", 0.8333, 0.0, 0.3387], ["H", 0.6667, 0.1667, 0.3387], ["H", 0.8333, 0.5, 0.3387], ["H", 0.0, 0.8333, 0.3387], ["H", 0.0, 0.3333, 0.3387], ["Si", 0.0017, 0.4996, 0.0006], ["Si", 0.1688, 0.8361, 0.9986], ["Si", 0.0091, 0.0053, 0.0023], ["Si", 0.169, 0.3327, 0.0016], ["Si", 0.3359, 0.6706, 1.0], ["Si", 0.3373, 0.1702, 0.0019], ["Si", 0.5043, 0.5047, 0.9992], ["Si", 0.6704, 0.836, 0.0009], ["Si", 0.5046, 0.0039, 0.0002], ["Si", 0.6727, 0.3349, 0.999], ["Si", 0.8401, 0.6678, 0.9993], ["Si", 0.8337, 0.1668, 0.9988], ["C", 0.1691, 0.6693, 0.0128], ["C", 0.3354, 0.0016, 0.0131], ["C", 0.1717, 0.1701, 0.0159], ["C", 0.3356, 0.5018, 0.0131], ["C", 0.5028, 0.8356, 0.014], ["C", 0.5053, 0.3375, 0.0125], ["C", 0.6716, 0.6683, 0.0131], ["C", 0.8386, 0.0025, 0.0131], ["C", 0.6702, 0.1694, 0.014], ["C", 0.8357, 0.501, 0.014], ["C", 0.0032, 0.8356, 0.0137], ["C", 0.0022, 0.3325, 0.0133], ["Si", 0.1672, 0.6676, 0.0541], ["Si", 0.3334, 0.9999, 0.0543], ["Si", 0.1674, 0.1672, 0.0557], ["Si", 0.3337, 0.5004, 0.0543], ["Si", 0.5003, 0.8338, 0.0545], ["Si", 0.5016, 0.3345, 0.0542], ["Si", 0.6677, 0.6665, 0.0542], ["Si", 0.834, 0.0004, 0.0544], ["Si", 0.6676, 0.1675, 0.0544], ["Si", 0.8332, 0.4999, 0.0545], ["Si", 0.0002, 0.8333, 0.0545], ["Si", 0.9999, 0.3328, 0.0544], ["C", 0.1667, 0.5, 0.0681], ["C", 0.3333, 0.8333, 0.0681], ["C", 0.1667, 1.0, 0.0681], ["C", 0.3333, 0.3333, 0.0681], ["C", 0.5, 0.6667, 0.0681], ["C", 0.5, 0.1667, 0.0681], ["C", 0.6667, 0.5, 0.0681], ["C", 0.8333, 0.8333, 0.0681], ["C", 0.6667, 1.0, 0.0681], ["C", 0.8333, 0.3333, 0.0681], ["C", 0.0, 0.6667, 0.0681], ["C", 0.0, 0.1667, 0.0681], ["Si", 0.1667, 0.5, 0.1091], ["Si", 0.3333, 0.8333, 0.1091], ["Si", 0.1667, 1.0, 0.1091], ["Si", 0.3333, 0.3333, 0.1091], ["Si", 0.5, 0.6667, 0.1091], ["Si", 0.5, 0.1667, 0.1091], ["Si", 0.6667, 0.5, 0.1091], ["Si", 0.8333, 0.8333, 0.1091], ["Si", 0.6667, 1.0, 0.1091], ["Si", 0.8333, 0.3333, 0.1091], ["Si", 0.0, 0.6667, 0.1091], ["Si", 0.0, 0.1667, 0.1091], ["C", 0.1667, 0.6667, 0.1228], ["C", 0.3333, 0.0, 0.1228], ["C", 0.1667, 0.1667, 0.1228], ["C", 0.3333, 0.5, 0.1228], ["C", 0.5, 0.8333, 0.1228], ["C", 0.5, 0.3333, 0.1228], ["C", 0.6667, 0.6667, 0.1228], ["C", 0.8333, 0.0, 0.1228], ["C", 0.6667, 0.1667, 0.1228], ["C", 0.8333, 0.5, 0.1228], ["C", 0.0, 0.8333, 0.1228], ["C", 0.0, 0.3333, 0.1228], ["Si", 0.1667, 0.6667, 0.1637], ["Si", 0.3333, 0.0, 0.1637], ["Si", 0.1667, 0.1667, 0.1637], ["Si", 0.3333, 0.5, 0.1637], ["Si", 0.5, 0.8333, 0.1637], ["Si", 0.5, 0.3333, 0.1637], ["Si", 0.6667, 0.6667, 0.1637], ["Si", 0.8333, 0.0, 0.1637], ["Si", 0.6667, 0.1667, 0.1637], ["Si", 0.8333, 0.5, 0.1637], ["Si", 0.0, 0.8333, 0.1637], ["Si", 0.0, 0.3333, 0.1637], ["C", 1.0, 0.5, 0.1772], ["C", 0.1667, 0.8333, 0.1772], ["C", 0.0, 0.0, 0.1772], ["C", 0.1667, 0.3333, 0.1772], ["C", 0.3333, 0.6667, 0.1772], ["C", 0.3333, 0.1667, 0.1772], ["C", 0.5, 0.5, 0.1772], ["C", 0.6667, 0.8333, 0.1772], ["C", 0.5, 1.0, 0.1772], ["C", 0.6667, 0.3333, 0.1772], ["C", 0.8333, 0.6667, 0.1772], ["C", 0.8333, 0.1667, 0.1772], ["Si", 1.0, 0.5, 0.2182], ["Si", 0.1667, 0.8333, 0.2182], ["Si", 0.0, 0.0, 0.2182], ["Si", 0.1667, 0.3333, 0.2182], ["Si", 0.3333, 0.6667, 0.2182], ["Si", 0.3333, 0.1667, 0.2182], ["Si", 0.5, 0.5, 0.2182], ["Si", 0.6667, 0.8333, 0.2182], ["Si", 0.5, 1.0, 0.2182], ["Si", 0.6667, 0.3333, 0.2182], ["Si", 0.8333, 0.6667, 0.2182], ["Si", 0.8333, 0.1667, 0.2182], ["C", 0.1667, 0.6667, 0.2319], ["C", 0.3333, 0.0, 0.2319], ["C", 0.1667, 0.1667, 0.2319], ["C", 0.3333, 0.5, 0.2319], ["C", 0.5, 0.8333, 0.2319], ["C", 0.5, 0.3333, 0.2319], ["C", 0.6667, 0.6667, 0.2319], ["C", 0.8333, 0.0, 0.2319], ["C", 0.6667, 0.1667, 0.2319], ["C", 0.8333, 0.5, 0.2319], ["C", 0.0, 0.8333, 0.2319], ["C", 0.0, 0.3333, 0.2319], ["H", 0.1667, 0.6667, 0.2551], ["H", 0.3333, 0.0, 0.2551], ["H", 0.1667, 0.1667, 0.2551], ["H", 0.3333, 0.5, 0.2551], ["H", 0.5, 0.8333, 0.2551], ["H", 0.5, 0.3333, 0.2551], ["H", 0.6667, 0.6667, 0.2551], ["H", 0.8333, 0.0, 0.2551], ["H", 0.6667, 0.1667, 0.2551], ["H", 0.8333, 0.5, 0.2551], ["H", 0.0, 0.8333, 0.2551], ["H", 0.0, 0.3333, 0.2551], ["Zr", 0.5086, 0.686, 0.9422], ["O", 0.2135, 0.6165, 0.7351], ["O", 0.3221, 0.1832, 0.9661], ["O", 0.3198, 0.6552, 0.6304], ["P", 0.1856, 0.5602, 0.8947], ["Zr", 0.1348, 0.4645, 0.7058], ["O", 0.0935, 0.573, 0.917], ["O", 0.5572, 0.6807, 0.8952], ["O", 0.8059, 0.0547, 0.7455], ["O", 0.1291, 0.3294, 0.6287], ["O", 0.8514, 0.5598, 0.8001], ["O", 0.1249, 0.3482, 0.8263], ["O", 0.772, 0.4231, 0.6909], ["O", 0.342, 0.5772, 0.681], ["P", 0.8402, 0.9769, 0.8981], ["O", 0.3435, 0.8599, 0.8349], ["O", 0.4982, 0.8765, 0.7274], ["O", 0.3858, 0.0652, 0.7359], ["O", 0.7271, 0.2426, 0.8483], ["Zr", 0.3327, 0.9314, 0.8805], ["O", 0.0394, 0.7956, 0.8231], ["O", 0.8533, 0.6456, 0.9097], ["O", 0.5187, 0.1013, 0.6877], ["O", 0.5246, 0.4497, 0.8851], ["O", 0.1442, 0.8227, 0.7133], ["O", 0.4566, 0.1384, 0.8592], ["O", 0.7558, 0.4753, 0.7453], ["P", 0.6661, 0.5245, 0.6416], ["O", 0.2676, 0.0035, 0.804], ["P", 0.3861, 0.9527, 0.8076], ["Zr", 0.6612, 0.116, 0.9344], ["O", 0.1499, 0.8803, 0.8994], ["O", 0.1335, 0.5979, 0.6714], ["O", 0.5062, 0.5259, 0.9635], ["O", 0.3691, 0.5084, 0.8558], ["O", 0.7803, 0.3028, 0.9121], ["P", 0.1159, 0.3499, 0.7919], ["O", 0.7029, 0.969, 0.9103], ["O", 0.463, 0.2915, 0.71], ["O", 0.6646, 0.8167, 0.6282], ["O", 0.9673, 0.9715, 0.6306], ["O", 0.8592, 0.6669, 0.9639], ["O", 0.958, 0.2941, 0.7845], ["P", 0.9872, 0.3196, 0.6413], ["P", 0.9519, 0.6214, 0.8252], ["O", 0.3104, 0.522, 0.9087], ["O", 0.505, 0.016, 0.6281], ["P", 0.617, 0.7178, 0.8071], ["O", 0.512, 0.0128, 0.9655], ["O", 0.2167, 0.3464, 0.7212], ["O", 0.8719, 0.0988, 0.825], ["O", 0.9335, 0.1291, 0.885], ["O", 0.6634, 0.8309, 0.9654], ["O", 0.0682, 0.579, 0.8261], ["Zr", 0.6743, 0.0236, 0.7124], ["O", 0.656, 0.2248, 0.7296], ["Zr", 0.3435, 0.999, 0.6536], ["Zr", 0.2668, 0.5871, 0.8302], ["Zr", 0.8094, 0.8394, 0.6591], ["O", 0.1814, 0.846, 0.629], ["O", 0.5346, 0.096, 0.8114], ["O", 0.4752, 0.7103, 0.8165], ["O", 0.9839, 0.3054, 0.6732], ["O", 0.2174, 0.0394, 0.6828], ["O", 0.0533, 0.0303, 0.9662], ["O", 0.4439, 0.3102, 0.7692], ["O", 0.9791, 0.4515, 0.628], ["O", 0.4749, 0.9957, 0.9085], ["O", 0.6691, 0.3851, 0.6312], ["Zr", 0.0196, 0.8346, 0.9331], ["P", 0.1047, 0.8843, 0.7939], ["O", 0.9289, 0.3901, 0.7276], ["Zr", 0.8554, 0.4766, 0.9361], ["P", 0.7939, 0.3988, 0.7212], ["Zr", 0.2836, 0.2316, 0.7394], ["O", 0.2317, 0.5091, 0.7878], ["O", 0.3494, 0.6756, 0.9643], ["P", 0.4988, 0.1728, 0.7147], ["O", 0.0203, 0.958, 0.7882], ["O", 0.8195, 0.1564, 0.9639], ["P", 0.1032, 0.9358, 0.7045], ["O", 0.8544, 0.1829, 0.628], ["O", 0.5877, 0.6069, 0.7829], ["O", 0.3692, 0.828, 0.6715], ["O", 0.8092, 0.6531, 0.6265], ["O", 0.1576, 0.8404, 0.9635], ["O", 0.7202, 0.8661, 0.7953], ["O", 0.3947, 0.8761, 0.7817], ["Zr", 0.7392, 0.6496, 0.8743], ["O", 0.677, 0.6711, 0.8329], ["O", 0.6838, 0.3362, 0.9633], ["Zr", 0.2956, 0.8188, 0.7398], ["Zr", 0.6345, 0.448, 0.7812], ["O", 0.17, 0.3044, 0.9654], ["P", 0.5796, 0.2146, 0.8377], ["Zr", 0.9242, 0.2461, 0.8517], ["O", 0.283, 0.7018, 0.8777], ["Zr", 0.8961, 0.0599, 0.7819], ["O", 0.911, 0.9392, 0.9223], ["O", 0.1192, 0.7941, 0.7712], ["O", 0.1866, 0.169, 0.9207], ["O", 0.6793, 0.5926, 0.6704], ["O", 0.5249, 0.5059, 0.6272], ["O", 0.1078, 0.0284, 0.7309], ["P", 0.1852, 0.1772, 0.9521], ["O", 0.812, 0.864, 0.8743], ["O", 0.9535, 0.8596, 0.691], ["O", 0.5911, 0.346, 0.8231], ["O", 0.8764, 0.5928, 0.8544], ["P", 0.2948, 0.6683, 0.6638], ["O", 0.1047, 0.4461, 0.8719], ["O", 0.1467, 0.236, 0.7782], ["P", 0.4347, 0.5253, 0.8854], ["O", 0.9909, 0.4879, 0.966], ["O", 0.745, 0.9468, 0.6829], ["O", 0.3449, 0.1587, 0.6289]]}, "definitions": "The barrier for holes is the channel's valence edge less the insulator's, and that for electrons is the insulator's conduction edge less the channel's. By our own rule, the glass's valence edge passes over one filled level for every 20 anions, which in oxides usually puts it 0.2 to 0.7 eV under the highest, and with nitrogen can put it further. Its conduction edge passes over up to as many empty levels that are spread over fewer than ten atoms.", "run_times": ["r²SCAN and HSE06 on the channel's crystal (8 atoms): 8 s on 16 vCPUs (Intel Xeon).", "melt, quench and vibrations of the glass with PET-MAD, 6 runs (104 atoms): 822 to 900 s each on 4 vCPUs (Intel Xeon).", "r²SCAN relaxation of the glass in the DFT code, 6 runs (104 atoms): 122 to 902 s each on 16 vCPUs (AMD EPYC, Intel Xeon).", "levels of the glass in the DFT code, once with HSE06 and twice with dielectric-dependent PBE0, 6 runs (104 atoms): 188 to 591 s each on 16 vCPUs (AMD EPYC, Intel Xeon).", "melt and quench of the insulator on the channel with PET-MAD, 10 runs (284 atoms): 735 to 1,590 s each on 16 vCPUs (AMD EPYC, Intel Xeon).", "r²SCAN relaxation of the stack in the DFT code, 10 runs (380 atoms): 234 to 702 s each on 16 vCPUs (AMD EPYC, Intel Xeon)."]}